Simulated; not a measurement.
{"material": "amorphous Y₂O₃ on 4H-SiC", "family": "amorphous insulators on GaN and silicon carbide", "design": {"channel": "4H-SiC", "host": "Y", "guest": null, "share": 0.3, "nitrogen": 0}, "what": "one periodic stack of amorphous Y₂O₃ and 4H-SiC(0001), with two interfaces", "formula": "Y36C120H24O66Si120", "method": "Quenched from the melt with the learned potential PET-MAD, and partly relaxed in r²SCAN with the channel's inner planes held. The barriers use this stack's line-up, HSE06 edges for the channel, and dielectric-dependent PBE0 edges for the vibrating glass. The channel is two mirrored halves, whose backs are capped with hydrogen and face each other across a gap.", "check_against_measurements": {"summary": "Barriers for holes were compared with 18 photoemission values from three groups, mostly of simple oxides on GaN. A change of insulator within one group's values was 0.63 eV off, against 1.03 eV for predicting no change, but among the metal oxides alone it was hardly better than predicting no change. Barriers for electrons failed the same check (1.6 eV off, no better than no change), and oxynitrides, the interface's own dipole and the other properties are unchecked.", "properties": {"barrier for holes": {"bar": "missed, with an error in a change of 0.63 eV, where 0.5 was allowed and predicting no change gives 1.03", "least_change_taken_as_resolved": "0.65 eV"}}, "failed": {"barrier for electrons": "an error in a change of 1.63 eV, against a bar of 0.50 and 1.60 for predicting no change"}}, "caveats": ["The hybrid's gaps of these glasses can miss those of real films by about 2 eV either way. Silica's is 9.9 eV against a measured 8.9 (Afanas'ev and Stesmans, 2000), and MgO's barriers on GaN are 2.3 eV for holes and 0.1 for electrons, against a measured 1.2 and 2.8 (Supardan and colleagues, 2019)."], "caution": "Some of these results are doubtful; see the notes after them.", "quench_ps": 13.8, "barriers_ev": {"electrons": -0.552, "holes": 2.877}, "r2scan_gap_at_one_k_point_ev": 2.146, "largest_force_left_ev_angstrom": 0.237, "structure_from_learned_potential": {"lattice_angstrom": [[9.228, 5.328, 0.0], [-9.228, 5.328, 0.0], [0.0, 0.0, 45.19]], "sites_fractional": [["Si", 0.9993, 0.4981, 0.6077], ["Si", 0.1659, 0.8338, 0.6069], ["Si", 0.9998, 0.0007, 0.608], ["Si", 0.1626, 0.3335, 0.6055], ["Si", 0.3389, 0.668, 0.6051], ["Si", 0.3319, 0.1732, 0.6077], ["Si", 0.4976, 0.5003, 0.6055], ["Si", 0.6671, 0.8356, 0.6068], ["Si", 0.4954, 0.0047, 0.6058], ["Si", 0.6659, 0.3353, 0.6092], ["Si", 0.8363, 0.6669, 0.6072], ["Si", 0.8264, 0.1641, 0.6063], ["C", 0.1672, 0.6665, 0.5933], ["C", 0.329, 0.0033, 0.5928], ["C", 0.1649, 0.1674, 0.5928], ["C", 0.3314, 0.4989, 0.5914], ["C", 0.5023, 0.8387, 0.5924], ["C", 0.5003, 0.3345, 0.5931], ["C", 0.6674, 0.6684, 0.5932], ["C", 0.833, 0.0002, 0.5931], ["C", 0.6635, 0.1691, 0.5927], ["C", 0.8335, 0.4993, 0.5936], ["C", 0.0003, 0.8343, 0.5931], ["C", 0.9952, 0.3315, 0.5926], ["Si", 0.1662, 0.6664, 0.5511], ["Si", 0.3323, 0.0008, 0.5509], ["Si", 0.1664, 0.1664, 0.551], ["Si", 0.3328, 0.4995, 0.5502], ["Si", 0.5009, 0.8346, 0.5507], ["Si", 0.5002, 0.3331, 0.5512], ["Si", 0.6671, 0.6672, 0.5511], ["Si", 0.8334, 0.9999, 0.5511], ["Si", 0.6662, 0.1676, 0.551], ["Si", 0.8332, 0.4995, 0.5515], ["Si", 0.0001, 0.8336, 0.5512], ["Si", 0.9988, 0.333, 0.5508], ["C", 0.1667, 0.5, 0.5369], ["C", 0.3333, 0.8333, 0.5369], ["C", 0.1667, 1.0, 0.5369], ["C", 0.3333, 0.3333, 0.5369], ["C", 0.5, 0.6667, 0.5369], ["C", 0.5, 0.1667, 0.5369], ["C", 0.6667, 0.5, 0.5369], ["C", 0.8333, 0.8333, 0.5369], ["C", 0.6667, 1.0, 0.5369], ["C", 0.8333, 0.3333, 0.5369], ["C", 0.0, 0.6667, 0.5369], ["C", 0.0, 0.1667, 0.5369], ["Si", 0.1667, 0.5, 0.495], ["Si", 0.3333, 0.8333, 0.495], ["Si", 0.1667, 1.0, 0.495], ["Si", 0.3333, 0.3333, 0.495], ["Si", 0.5, 0.6667, 0.495], ["Si", 0.5, 0.1667, 0.495], ["Si", 0.6667, 0.5, 0.495], ["Si", 0.8333, 0.8333, 0.495], ["Si", 0.6667, 1.0, 0.495], ["Si", 0.8333, 0.3333, 0.495], ["Si", 0.0, 0.6667, 0.495], ["Si", 0.0, 0.1667, 0.495], ["C", 0.1667, 0.6667, 0.481], ["C", 0.3333, 0.0, 0.481], ["C", 0.1667, 0.1667, 0.481], ["C", 0.3333, 0.5, 0.481], ["C", 0.5, 0.8333, 0.481], ["C", 0.5, 0.3333, 0.481], ["C", 0.6667, 0.6667, 0.481], ["C", 0.8333, 0.0, 0.481], ["C", 0.6667, 0.1667, 0.481], ["C", 0.8333, 0.5, 0.481], ["C", 0.0, 0.8333, 0.481], ["C", 0.0, 0.3333, 0.481], ["Si", 0.1667, 0.6667, 0.4393], ["Si", 0.3333, 0.0, 0.4393], ["Si", 0.1667, 0.1667, 0.4393], ["Si", 0.3333, 0.5, 0.4393], ["Si", 0.5, 0.8333, 0.4393], ["Si", 0.5, 0.3333, 0.4393], ["Si", 0.6667, 0.6667, 0.4393], ["Si", 0.8333, 0.0, 0.4393], ["Si", 0.6667, 0.1667, 0.4393], ["Si", 0.8333, 0.5, 0.4393], ["Si", 0.0, 0.8333, 0.4393], ["Si", 0.0, 0.3333, 0.4393], ["C", 1.0, 0.5, 0.4255], ["C", 0.1667, 0.8333, 0.4255], ["C", 0.0, 0.0, 0.4255], ["C", 0.1667, 0.3333, 0.4255], ["C", 0.3333, 0.6667, 0.4255], ["C", 0.3333, 0.1667, 0.4255], ["C", 0.5, 0.5, 0.4255], ["C", 0.6667, 0.8333, 0.4255], ["C", 0.5, 1.0, 0.4255], ["C", 0.6667, 0.3333, 0.4255], ["C", 0.8333, 0.6667, 0.4255], ["C", 0.8333, 0.1667, 0.4255], ["Si", 1.0, 0.5, 0.3836], ["Si", 0.1667, 0.8333, 0.3836], ["Si", 0.0, 0.0, 0.3836], ["Si", 0.1667, 0.3333, 0.3836], ["Si", 0.3333, 0.6667, 0.3836], ["Si", 0.3333, 0.1667, 0.3836], ["Si", 0.5, 0.5, 0.3836], ["Si", 0.6667, 0.8333, 0.3836], ["Si", 0.5, 1.0, 0.3836], ["Si", 0.6667, 0.3333, 0.3836], ["Si", 0.8333, 0.6667, 0.3836], ["Si", 0.8333, 0.1667, 0.3836], ["C", 0.1667, 0.6667, 0.3696], ["C", 0.3333, 0.0, 0.3696], ["C", 0.1667, 0.1667, 0.3696], ["C", 0.3333, 0.5, 0.3696], ["C", 0.5, 0.8333, 0.3696], ["C", 0.5, 0.3333, 0.3696], ["C", 0.6667, 0.6667, 0.3696], ["C", 0.8333, 0.0, 0.3696], ["C", 0.6667, 0.1667, 0.3696], ["C", 0.8333, 0.5, 0.3696], ["C", 0.0, 0.8333, 0.3696], ["C", 0.0, 0.3333, 0.3696], ["H", 0.1667, 0.6667, 0.3459], ["H", 0.3333, 0.0, 0.3459], ["H", 0.1667, 0.1667, 0.3459], ["H", 0.3333, 0.5, 0.3459], ["H", 0.5, 0.8333, 0.3459], ["H", 0.5, 0.3333, 0.3459], ["H", 0.6667, 0.6667, 0.3459], ["H", 0.8333, 0.0, 0.3459], ["H", 0.6667, 0.1667, 0.3459], ["H", 0.8333, 0.5, 0.3459], ["H", 0.0, 0.8333, 0.3459], ["H", 0.0, 0.3333, 0.3459], ["Si", 0.9995, 0.5006, 0.9979], ["Si", 0.1655, 0.8312, 0.9997], ["Si", 0.0032, 0.0032, 0.9997], ["Si", 0.1716, 0.3357, 0.9992], ["Si", 0.3327, 0.6678, 0.9998], ["Si", 0.3379, 0.171, 0.0012], ["Si", 0.5043, 0.5072, 0.9996], ["Si", 0.6722, 0.837, 0.9997], ["Si", 0.4996, 0.0007, 0.0002], ["Si", 0.6697, 0.3303, 0.0003], ["Si", 0.8317, 0.6648, 0.0006], ["Si", 0.8403, 0.1697, 0.0007], ["C", 0.1653, 0.6659, 0.0134], ["C", 0.3326, 0.9998, 0.0138], ["C", 0.1692, 0.1686, 0.0139], ["C", 0.3355, 0.5023, 0.0136], ["C", 0.5021, 0.8344, 0.0131], ["C", 0.5051, 0.3382, 0.0135], ["C", 0.669, 0.6701, 0.0143], ["C", 0.8373, 0.0023, 0.0141], ["C", 0.6691, 0.1647, 0.0141], ["C", 0.8345, 0.4993, 0.0137], ["C", 0.0002, 0.8339, 0.0132], ["C", 0.0049, 0.3377, 0.0132], ["Si", 0.166, 0.6661, 0.0554], ["Si", 0.3329, 0.9996, 0.0557], ["Si", 0.1668, 0.167, 0.0557], ["Si", 0.3335, 0.5003, 0.0555], ["Si", 0.5005, 0.8335, 0.0554], ["Si", 0.5012, 0.3347, 0.0556], ["Si", 0.6668, 0.6671, 0.0559], ["Si", 0.8339, 0.0002, 0.0558], ["Si", 0.6671, 0.1661, 0.0558], ["Si", 0.8337, 0.4998, 0.0555], ["Si", 0.0001, 0.8336, 0.0555], ["Si", 0.0012, 0.3347, 0.0553], ["C", 0.1667, 0.5, 0.0695], ["C", 0.3333, 0.8333, 0.0695], ["C", 0.1667, 1.0, 0.0695], ["C", 0.3333, 0.3333, 0.0695], ["C", 0.5, 0.6667, 0.0695], ["C", 0.5, 0.1667, 0.0695], ["C", 0.6667, 0.5, 0.0695], ["C", 0.8333, 0.8333, 0.0695], ["C", 0.6667, 1.0, 0.0695], ["C", 0.8333, 0.3333, 0.0695], ["C", 0.0, 0.6667, 0.0695], ["C", 0.0, 0.1667, 0.0695], ["Si", 0.1667, 0.5, 0.1114], ["Si", 0.3333, 0.8333, 0.1114], ["Si", 0.1667, 1.0, 0.1114], ["Si", 0.3333, 0.3333, 0.1114], ["Si", 0.5, 0.6667, 0.1114], ["Si", 0.5, 0.1667, 0.1114], ["Si", 0.6667, 0.5, 0.1114], ["Si", 0.8333, 0.8333, 0.1114], ["Si", 0.6667, 1.0, 0.1114], ["Si", 0.8333, 0.3333, 0.1114], ["Si", 0.0, 0.6667, 0.1114], ["Si", 0.0, 0.1667, 0.1114], ["C", 0.1667, 0.6667, 0.1254], ["C", 0.3333, 0.0, 0.1254], ["C", 0.1667, 0.1667, 0.1254], ["C", 0.3333, 0.5, 0.1254], ["C", 0.5, 0.8333, 0.1254], ["C", 0.5, 0.3333, 0.1254], ["C", 0.6667, 0.6667, 0.1254], ["C", 0.8333, 0.0, 0.1254], ["C", 0.6667, 0.1667, 0.1254], ["C", 0.8333, 0.5, 0.1254], ["C", 0.0, 0.8333, 0.1254], ["C", 0.0, 0.3333, 0.1254], ["Si", 0.1667, 0.6667, 0.1672], ["Si", 0.3333, 0.0, 0.1672], ["Si", 0.1667, 0.1667, 0.1672], ["Si", 0.3333, 0.5, 0.1672], ["Si", 0.5, 0.8333, 0.1672], ["Si", 0.5, 0.3333, 0.1672], ["Si", 0.6667, 0.6667, 0.1672], ["Si", 0.8333, 0.0, 0.1672], ["Si", 0.6667, 0.1667, 0.1672], ["Si", 0.8333, 0.5, 0.1672], ["Si", 0.0, 0.8333, 0.1672], ["Si", 0.0, 0.3333, 0.1672], ["C", 1.0, 0.5, 0.181], ["C", 0.1667, 0.8333, 0.181], ["C", 0.0, 0.0, 0.181], ["C", 0.1667, 0.3333, 0.181], ["C", 0.3333, 0.6667, 0.181], ["C", 0.3333, 0.1667, 0.181], ["C", 0.5, 0.5, 0.181], ["C", 0.6667, 0.8333, 0.181], ["C", 0.5, 1.0, 0.181], ["C", 0.6667, 0.3333, 0.181], ["C", 0.8333, 0.6667, 0.181], ["C", 0.8333, 0.1667, 0.181], ["Si", 1.0, 0.5, 0.2229], ["Si", 0.1667, 0.8333, 0.2229], ["Si", 0.0, 0.0, 0.2229], ["Si", 0.1667, 0.3333, 0.2229], ["Si", 0.3333, 0.6667, 0.2229], ["Si", 0.3333, 0.1667, 0.2229], ["Si", 0.5, 0.5, 0.2229], ["Si", 0.6667, 0.8333, 0.2229], ["Si", 0.5, 1.0, 0.2229], ["Si", 0.6667, 0.3333, 0.2229], ["Si", 0.8333, 0.6667, 0.2229], ["Si", 0.8333, 0.1667, 0.2229], ["C", 0.1667, 0.6667, 0.2368], ["C", 0.3333, 0.0, 0.2368], ["C", 0.1667, 0.1667, 0.2368], ["C", 0.3333, 0.5, 0.2368], ["C", 0.5, 0.8333, 0.2368], ["C", 0.5, 0.3333, 0.2368], ["C", 0.6667, 0.6667, 0.2368], ["C", 0.8333, 0.0, 0.2368], ["C", 0.6667, 0.1667, 0.2368], ["C", 0.8333, 0.5, 0.2368], ["C", 0.0, 0.8333, 0.2368], ["C", 0.0, 0.3333, 0.2368], ["H", 0.1667, 0.6667, 0.2605], ["H", 0.3333, 0.0, 0.2605], ["H", 0.1667, 0.1667, 0.2605], ["H", 0.3333, 0.5, 0.2605], ["H", 0.5, 0.8333, 0.2605], ["H", 0.5, 0.3333, 0.2605], ["H", 0.6667, 0.6667, 0.2605], ["H", 0.8333, 0.0, 0.2605], ["H", 0.6667, 0.1667, 0.2605], ["H", 0.8333, 0.5, 0.2605], ["H", 0.0, 0.8333, 0.2605], ["H", 0.0, 0.3333, 0.2605], ["O", 0.4054, 0.8793, 0.8114], ["Y", 0.675, 0.6572, 0.6683], ["Y", 0.8697, 0.8239, 0.9328], ["O", 0.974, 0.6919, 0.9116], ["Y", 0.3186, 0.3689, 0.6741], ["Y", 0.698, 0.7413, 0.8586], ["O", 0.6829, 0.8391, 0.9634], ["Y", 0.6113, 0.1052, 0.8085], ["O", 0.1632, 0.8261, 0.9628], ["O", 0.9574, 0.805, 0.7852], ["O", 0.0014, 0.5972, 0.8174], ["Y", 0.9624, 0.981, 0.6898], ["O", 0.4935, 0.0078, 0.9638], ["O", 0.1652, 0.6218, 0.8765], ["O", 0.2038, 0.9035, 0.8512], ["O", 0.0001, 0.9992, 0.6439], ["O", 0.5784, 0.5708, 0.799], ["O", 0.0668, 0.2545, 0.8777], ["O", 0.8027, 0.7603, 0.7095], ["O", 0.6653, 0.3374, 0.6453], ["Y", 0.96, 0.7358, 0.7394], ["O", 0.5065, 0.5225, 0.9634], ["O", 0.5825, 0.0988, 0.8599], ["Y", 0.8307, 0.1727, 0.87], ["O", 0.852, 0.3435, 0.7072], ["O", 0.4488, 0.6845, 0.7554], ["O", 0.3603, 0.6709, 0.6406], ["Y", 0.6826, 0.1331, 0.9357], ["O", 0.8519, 0.2129, 0.8207], ["Y", 0.3786, 0.3514, 0.9323], ["O", 0.4675, 0.7043, 0.8578], ["O", 0.8028, 0.043, 0.9098], ["Y", 0.921, 0.9812, 0.8021], ["O", 0.7593, 0.5373, 0.7533], ["O", 0.8216, 0.6563, 0.9644], ["O", 0.0092, 0.4932, 0.6443], ["O", 0.5599, 0.3492, 0.9117], ["O", 0.3846, 0.8494, 0.6956], ["Y", 0.5882, 0.324, 0.8653], ["Y", 0.1924, 0.14, 0.7452], ["Y", 0.4135, 0.9554, 0.7402], ["O", 0.3265, 0.5135, 0.9137], ["O", 0.6319, 0.0744, 0.7613], ["Y", 0.3863, 0.8619, 0.8636], ["O", 0.1317, 0.9382, 0.7119], ["O", 0.0011, 0.0065, 0.9631], ["O", 0.1778, 0.328, 0.9629], ["O", 0.6798, 0.7115, 0.9062], ["O", 0.8554, 0.1747, 0.9643], ["O", 0.1548, 0.1321, 0.8129], ["Y", 0.308, 0.0136, 0.6735], ["O", 0.1731, 0.8318, 0.6435], ["O", 0.3302, 0.1864, 0.6445], ["Y", 0.0248, 0.1806, 0.9306], ["O", 0.3754, 0.8601, 0.9126], ["Y", 0.3764, 0.3361, 0.8066], ["Y", 0.5057, 0.7158, 0.9319], ["O", 0.6968, 0.8844, 0.8188], ["Y", 0.2219, 0.5584, 0.7417], ["Y", 0.6597, 0.3426, 0.6925], ["O", 0.5389, 0.4687, 0.6996], ["Y", 0.1635, 0.6453, 0.9287], ["Y", 0.2088, 0.6677, 0.6679], ["Y", 0.0419, 0.4186, 0.8085], ["Y", 0.1872, 0.857, 0.7991], ["O", 0.8393, 0.6655, 0.6432], ["Y", 0.8487, 0.1853, 0.7417], ["O", 0.3274, 0.6711, 0.9637], ["O", 0.4914, 0.5009, 0.6415], ["Y", 0.6174, 0.9759, 0.6715], ["O", 0.1768, 0.7346, 0.7543], ["O", 0.591, 0.3064, 0.8137], ["O", 0.1905, 0.1096, 0.9121], ["O", 0.7537, 0.5624, 0.8535], ["O", 0.4874, 0.1347, 0.7056], ["O", 0.9329, 0.8975, 0.8552], ["O", 0.1416, 0.2022, 0.7009], ["Y", 0.7683, 0.5389, 0.8018], ["O", 0.3475, 0.179, 0.9651], ["Y", 0.1544, 0.095, 0.8621], ["Y", 0.9762, 0.3029, 0.6733], ["O", 0.9937, 0.5044, 0.9612], ["Y", 0.4777, 0.7144, 0.8042], ["Y", 0.3032, 0.0022, 0.9359], ["Y", 0.5621, 0.5561, 0.7455], ["O", 0.8166, 0.0706, 0.6987], ["O", 0.8089, 0.1537, 0.6425], ["O", 0.3539, 0.3627, 0.7578], ["O", 0.1985, 0.4927, 0.696], ["O", 0.3753, 0.3197, 0.8575], ["O", 0.6661, 0.8358, 0.6442], ["Y", 0.2713, 0.4829, 0.8678], ["O", 0.0309, 0.3869, 0.763], ["O", 0.2704, 0.4838, 0.8164], ["O", 0.3076, 0.0402, 0.7694], ["O", 0.1565, 0.3347, 0.6416], ["Y", 0.0032, 0.6931, 0.863], ["O", 0.484, 0.0128, 0.642], ["Y", 0.7846, 0.4809, 0.931], ["O", 0.6795, 0.3158, 0.9643], ["O", 0.966, 0.0702, 0.7572], ["O", 0.7974, 0.3143, 0.9007]]}, "structure_after_r2scan": {"lattice_angstrom": [[9.228, 5.328, 0.0], [-9.228, 5.328, 0.0], [0.0, 0.0, 45.19]], "sites_fractional": [["Si", 0.0006, 0.5003, 0.6073], ["Si", 0.1674, 0.8327, 0.6075], ["Si", 0.9996, 0.999, 0.609], ["Si", 0.1614, 0.3306, 0.6056], ["Si", 0.3362, 0.665, 0.6054], ["Si", 0.3333, 0.1718, 0.6067], ["Si", 0.4979, 0.4988, 0.6052], ["Si", 0.6659, 0.8344, 0.6068], ["Si", 0.4948, 0.0027, 0.6059], ["Si", 0.6666, 0.3343, 0.6086], ["Si", 0.8362, 0.6662, 0.6073], ["Si", 0.825, 0.1626, 0.6056], ["C", 0.1676, 0.6666, 0.5931], ["C", 0.3294, 0.0017, 0.5928], ["C", 0.164, 0.1653, 0.593], ["C", 0.3306, 0.4968, 0.5917], ["C", 0.5006, 0.836, 0.5928], ["C", 0.5014, 0.3342, 0.5927], ["C", 0.6673, 0.6678, 0.5933], ["C", 0.8332, 0.999, 0.5933], ["C", 0.6626, 0.1674, 0.5923], ["C", 0.8338, 0.4993, 0.5935], ["C", 0.001, 0.8338, 0.5938], ["C", 0.9951, 0.3313, 0.5928], ["Si", 0.1664, 0.6665, 0.5511], ["Si", 0.3322, 0.0003, 0.5509], ["Si", 0.1659, 0.1658, 0.5511], ["Si", 0.3325, 0.499, 0.5504], ["Si", 0.5005, 0.8341, 0.5508], ["Si", 0.5005, 0.3331, 0.5509], ["Si", 0.6671, 0.6671, 0.5511], ["Si", 0.8335, 0.9995, 0.5512], ["Si", 0.6657, 0.1672, 0.5508], ["Si", 0.8333, 0.4995, 0.5514], ["Si", 0.0004, 0.8336, 0.5515], ["Si", 0.9988, 0.333, 0.5509], ["C", 0.1667, 0.5, 0.5369], ["C", 0.3333, 0.8333, 0.5369], ["C", 0.1667, 1.0, 0.5369], ["C", 0.3333, 0.3333, 0.5369], ["C", 0.5, 0.6667, 0.5369], ["C", 0.5, 0.1667, 0.5369], ["C", 0.6667, 0.5, 0.5369], ["C", 0.8333, 0.8333, 0.5369], ["C", 0.6667, 1.0, 0.5369], ["C", 0.8333, 0.3333, 0.5369], ["C", 0.0, 0.6667, 0.5369], ["C", 0.0, 0.1667, 0.5369], ["Si", 0.1667, 0.5, 0.495], ["Si", 0.3333, 0.8333, 0.495], ["Si", 0.1667, 1.0, 0.495], ["Si", 0.3333, 0.3333, 0.495], ["Si", 0.5, 0.6667, 0.495], ["Si", 0.5, 0.1667, 0.495], ["Si", 0.6667, 0.5, 0.495], ["Si", 0.8333, 0.8333, 0.495], ["Si", 0.6667, 1.0, 0.495], ["Si", 0.8333, 0.3333, 0.495], ["Si", 0.0, 0.6667, 0.495], ["Si", 0.0, 0.1667, 0.495], ["C", 0.1667, 0.6667, 0.481], ["C", 0.3333, 0.0, 0.481], ["C", 0.1667, 0.1667, 0.481], ["C", 0.3333, 0.5, 0.481], ["C", 0.5, 0.8333, 0.481], ["C", 0.5, 0.3333, 0.481], ["C", 0.6667, 0.6667, 0.481], ["C", 0.8333, 0.0, 0.481], ["C", 0.6667, 0.1667, 0.481], ["C", 0.8333, 0.5, 0.481], ["C", 0.0, 0.8333, 0.481], ["C", 0.0, 0.3333, 0.481], ["Si", 0.1667, 0.6667, 0.4393], ["Si", 0.3333, 0.0, 0.4393], ["Si", 0.1667, 0.1667, 0.4393], ["Si", 0.3333, 0.5, 0.4393], ["Si", 0.5, 0.8333, 0.4393], ["Si", 0.5, 0.3333, 0.4393], ["Si", 0.6667, 0.6667, 0.4393], ["Si", 0.8333, 0.0, 0.4393], ["Si", 0.6667, 0.1667, 0.4393], ["Si", 0.8333, 0.5, 0.4393], ["Si", 0.0, 0.8333, 0.4393], ["Si", 0.0, 0.3333, 0.4393], ["C", 1.0, 0.5, 0.4255], ["C", 0.1667, 0.8333, 0.4255], ["C", 0.0, 0.0, 0.4255], ["C", 0.1667, 0.3333, 0.4255], ["C", 0.3333, 0.6667, 0.4255], ["C", 0.3333, 0.1667, 0.4255], ["C", 0.5, 0.5, 0.4255], ["C", 0.6667, 0.8333, 0.4255], ["C", 0.5, 1.0, 0.4255], ["C", 0.6667, 0.3333, 0.4255], ["C", 0.8333, 0.6667, 0.4255], ["C", 0.8333, 0.1667, 0.4255], ["Si", 1.0, 0.5, 0.3836], ["Si", 0.1667, 0.8333, 0.3836], ["Si", 0.0, 0.0, 0.3836], ["Si", 0.1667, 0.3333, 0.3836], ["Si", 0.3333, 0.6667, 0.3836], ["Si", 0.3333, 0.1667, 0.3836], ["Si", 0.5, 0.5, 0.3836], ["Si", 0.6667, 0.8333, 0.3836], ["Si", 0.5, 1.0, 0.3836], ["Si", 0.6667, 0.3333, 0.3836], ["Si", 0.8333, 0.6667, 0.3836], ["Si", 0.8333, 0.1667, 0.3836], ["C", 0.1667, 0.6667, 0.3696], ["C", 0.3333, 0.0, 0.3696], ["C", 0.1667, 0.1667, 0.3696], ["C", 0.3333, 0.5, 0.3696], ["C", 0.5, 0.8333, 0.3696], ["C", 0.5, 0.3333, 0.3696], ["C", 0.6667, 0.6667, 0.3696], ["C", 0.8333, 0.0, 0.3696], ["C", 0.6667, 0.1667, 0.3696], ["C", 0.8333, 0.5, 0.3696], ["C", 0.0, 0.8333, 0.3696], ["C", 0.0, 0.3333, 0.3696], ["H", 0.1667, 0.6667, 0.3459], ["H", 0.3333, 0.0, 0.3459], ["H", 0.1667, 0.1667, 0.3459], ["H", 0.3333, 0.5, 0.3459], ["H", 0.5, 0.8333, 0.3459], ["H", 0.5, 0.3333, 0.3459], ["H", 0.6667, 0.6667, 0.3459], ["H", 0.8333, 0.0, 0.3459], ["H", 0.6667, 0.1667, 0.3459], ["H", 0.8333, 0.5, 0.3459], ["H", 0.0, 0.8333, 0.3459], ["H", 0.0, 0.3333, 0.3459], ["Si", 0.9992, 0.5003, 0.9975], ["Si", 0.1647, 0.8315, 0.9993], ["Si", 0.0007, 0.0011, 0.9999], ["Si", 0.1693, 0.3344, 0.9993], ["Si", 0.333, 0.6683, 0.9996], ["Si", 0.3355, 0.1698, 0.0013], ["Si", 0.503, 0.5053, 0.9995], ["Si", 0.6715, 0.8377, 0.9996], ["Si", 0.4987, 0.0013, 0.0001], ["Si", 0.6692, 0.3311, 0.9999], ["Si", 0.8318, 0.6652, 0.0], ["Si", 0.8373, 0.1685, 0.0008], ["C", 0.1654, 0.6662, 0.013], ["C", 0.3316, 0.9996, 0.0137], ["C", 0.1671, 0.1673, 0.0139], ["C", 0.3346, 0.5016, 0.0133], ["C", 0.5014, 0.8349, 0.0131], ["C", 0.5039, 0.3371, 0.0133], ["C", 0.6683, 0.6694, 0.0138], ["C", 0.8361, 0.0022, 0.0142], ["C", 0.6679, 0.1654, 0.014], ["C", 0.8342, 0.4999, 0.0132], ["C", 0.9996, 0.8332, 0.0131], ["C", 0.003, 0.3367, 0.013], ["Si", 0.166, 0.6661, 0.0552], ["Si", 0.3326, 0.9993, 0.0557], ["Si", 0.1663, 0.1666, 0.0557], ["Si", 0.3333, 0.5001, 0.0554], ["Si", 0.5003, 0.8335, 0.0553], ["Si", 0.5011, 0.3345, 0.0555], ["Si", 0.6667, 0.6669, 0.0556], ["Si", 0.8337, 0.0001, 0.0558], ["Si", 0.6669, 0.1661, 0.0558], ["Si", 0.8337, 0.4998, 0.0553], ["Si", 0.9999, 0.8333, 0.0554], ["Si", 0.0008, 0.3345, 0.0553], ["C", 0.1667, 0.5, 0.0695], ["C", 0.3333, 0.8333, 0.0695], ["C", 0.1667, 1.0, 0.0695], ["C", 0.3333, 0.3333, 0.0695], ["C", 0.5, 0.6667, 0.0695], ["C", 0.5, 0.1667, 0.0695], ["C", 0.6667, 0.5, 0.0695], ["C", 0.8333, 0.8333, 0.0695], ["C", 0.6667, 1.0, 0.0695], ["C", 0.8333, 0.3333, 0.0695], ["C", 0.0, 0.6667, 0.0695], ["C", 0.0, 0.1667, 0.0695], ["Si", 0.1667, 0.5, 0.1114], ["Si", 0.3333, 0.8333, 0.1114], ["Si", 0.1667, 1.0, 0.1114], ["Si", 0.3333, 0.3333, 0.1114], ["Si", 0.5, 0.6667, 0.1114], ["Si", 0.5, 0.1667, 0.1114], ["Si", 0.6667, 0.5, 0.1114], ["Si", 0.8333, 0.8333, 0.1114], ["Si", 0.6667, 1.0, 0.1114], ["Si", 0.8333, 0.3333, 0.1114], ["Si", 0.0, 0.6667, 0.1114], ["Si", 0.0, 0.1667, 0.1114], ["C", 0.1667, 0.6667, 0.1254], ["C", 0.3333, 0.0, 0.1254], ["C", 0.1667, 0.1667, 0.1254], ["C", 0.3333, 0.5, 0.1254], ["C", 0.5, 0.8333, 0.1254], ["C", 0.5, 0.3333, 0.1254], ["C", 0.6667, 0.6667, 0.1254], ["C", 0.8333, 0.0, 0.1254], ["C", 0.6667, 0.1667, 0.1254], ["C", 0.8333, 0.5, 0.1254], ["C", 0.0, 0.8333, 0.1254], ["C", 0.0, 0.3333, 0.1254], ["Si", 0.1667, 0.6667, 0.1672], ["Si", 0.3333, 0.0, 0.1672], ["Si", 0.1667, 0.1667, 0.1672], ["Si", 0.3333, 0.5, 0.1672], ["Si", 0.5, 0.8333, 0.1672], ["Si", 0.5, 0.3333, 0.1672], ["Si", 0.6667, 0.6667, 0.1672], ["Si", 0.8333, 0.0, 0.1672], ["Si", 0.6667, 0.1667, 0.1672], ["Si", 0.8333, 0.5, 0.1672], ["Si", 0.0, 0.8333, 0.1672], ["Si", 0.0, 0.3333, 0.1672], ["C", 1.0, 0.5, 0.181], ["C", 0.1667, 0.8333, 0.181], ["C", 0.0, 0.0, 0.181], ["C", 0.1667, 0.3333, 0.181], ["C", 0.3333, 0.6667, 0.181], ["C", 0.3333, 0.1667, 0.181], ["C", 0.5, 0.5, 0.181], ["C", 0.6667, 0.8333, 0.181], ["C", 0.5, 1.0, 0.181], ["C", 0.6667, 0.3333, 0.181], ["C", 0.8333, 0.6667, 0.181], ["C", 0.8333, 0.1667, 0.181], ["Si", 1.0, 0.5, 0.2229], ["Si", 0.1667, 0.8333, 0.2229], ["Si", 0.0, 0.0, 0.2229], ["Si", 0.1667, 0.3333, 0.2229], ["Si", 0.3333, 0.6667, 0.2229], ["Si", 0.3333, 0.1667, 0.2229], ["Si", 0.5, 0.5, 0.2229], ["Si", 0.6667, 0.8333, 0.2229], ["Si", 0.5, 1.0, 0.2229], ["Si", 0.6667, 0.3333, 0.2229], ["Si", 0.8333, 0.6667, 0.2229], ["Si", 0.8333, 0.1667, 0.2229], ["C", 0.1667, 0.6667, 0.2368], ["C", 0.3333, 0.0, 0.2368], ["C", 0.1667, 0.1667, 0.2368], ["C", 0.3333, 0.5, 0.2368], ["C", 0.5, 0.8333, 0.2368], ["C", 0.5, 0.3333, 0.2368], ["C", 0.6667, 0.6667, 0.2368], ["C", 0.8333, 0.0, 0.2368], ["C", 0.6667, 0.1667, 0.2368], ["C", 0.8333, 0.5, 0.2368], ["C", 0.0, 0.8333, 0.2368], ["C", 0.0, 0.3333, 0.2368], ["H", 0.1667, 0.6667, 0.2605], ["H", 0.3333, 0.0, 0.2605], ["H", 0.1667, 0.1667, 0.2605], ["H", 0.3333, 0.5, 0.2605], ["H", 0.5, 0.8333, 0.2605], ["H", 0.5, 0.3333, 0.2605], ["H", 0.6667, 0.6667, 0.2605], ["H", 0.8333, 0.0, 0.2605], ["H", 0.6667, 0.1667, 0.2605], ["H", 0.8333, 0.5, 0.2605], ["H", 0.0, 0.8333, 0.2605], ["H", 0.0, 0.3333, 0.2605], ["O", 0.4136, 0.8726, 0.8111], ["Y", 0.6744, 0.6577, 0.6678], ["Y", 0.8953, 0.8233, 0.9298], ["O", 0.9792, 0.6804, 0.9114], ["Y", 0.3208, 0.3639, 0.6725], ["Y", 0.7097, 0.7404, 0.8608], ["O", 0.6806, 0.8437, 0.9634], ["Y", 0.5927, 0.1107, 0.8058], ["O", 0.1624, 0.829, 0.9622], ["O", 0.9724, 0.803, 0.7812], ["O", 0.0034, 0.5978, 0.8166], ["Y", 0.9706, 0.9745, 0.6921], ["O", 0.492, 0.0106, 0.9636], ["O", 0.1743, 0.6255, 0.8748], ["O", 0.2055, 0.9007, 0.8479], ["O", 0.9985, 0.9959, 0.6453], ["O", 0.5836, 0.5684, 0.7963], ["O", 0.0625, 0.2629, 0.8671], ["O", 0.7988, 0.7489, 0.7114], ["O", 0.6689, 0.3359, 0.645], ["Y", 0.9669, 0.7088, 0.7374], ["O", 0.5046, 0.5167, 0.9628], ["O", 0.5733, 0.0977, 0.8578], ["Y", 0.8232, 0.1791, 0.8679], ["O", 0.8513, 0.3486, 0.707], ["O", 0.4669, 0.6996, 0.7547], ["O", 0.3498, 0.6607, 0.6412], ["Y", 0.6768, 0.1341, 0.9349], ["O", 0.827, 0.238, 0.82], ["Y", 0.3664, 0.3427, 0.9324], ["O", 0.4817, 0.709, 0.8577], ["O", 0.7997, 0.0503, 0.9077], ["Y", 0.9321, 0.9754, 0.7938], ["O", 0.7579, 0.5213, 0.7535], ["O", 0.8265, 0.66, 0.9635], ["O", 0.0136, 0.5007, 0.644], ["O", 0.5403, 0.3237, 0.9116], ["O", 0.4024, 0.8317, 0.6958], ["Y", 0.5825, 0.3189, 0.8649], ["Y", 0.2208, 0.1317, 0.7444], ["Y", 0.4249, 0.9194, 0.7401], ["O", 0.3217, 0.5089, 0.9129], ["O", 0.6444, 0.0605, 0.7616], ["Y", 0.3854, 0.8594, 0.863], ["O", 0.126, 0.8961, 0.7112], ["O", 0.9968, 0.0016, 0.963], ["O", 0.1721, 0.3248, 0.9628], ["O", 0.6884, 0.6912, 0.9085], ["O", 0.8472, 0.1711, 0.9642], ["O", 0.1504, 0.1281, 0.8106], ["Y", 0.3045, 0.0192, 0.674], ["O", 0.1795, 0.8303, 0.6442], ["O", 0.3351, 0.1863, 0.6432], ["Y", 0.0107, 0.1714, 0.933], ["O", 0.3712, 0.866, 0.9115], ["Y", 0.3753, 0.3448, 0.8056], ["Y", 0.5134, 0.703, 0.9336], ["O", 0.7288, 0.8775, 0.8191], ["Y", 0.2362, 0.5266, 0.7443], ["Y", 0.6532, 0.3348, 0.6917], ["O", 0.5397, 0.465, 0.6995], ["Y", 0.1669, 0.643, 0.9287], ["Y", 0.2123, 0.6684, 0.6706], ["Y", 0.0423, 0.4168, 0.8103], ["Y", 0.1926, 0.8376, 0.7972], ["O", 0.8382, 0.6647, 0.6434], ["Y", 0.8541, 0.1899, 0.74], ["O", 0.332, 0.6722, 0.9633], ["O", 0.4945, 0.4991, 0.6414], ["Y", 0.6209, 0.9808, 0.6714], ["O", 0.1876, 0.7116, 0.7547], ["O", 0.5729, 0.3057, 0.8127], ["O", 0.1796, 0.1114, 0.9115], ["O", 0.7532, 0.5572, 0.8529], ["O", 0.5008, 0.1155, 0.7043], ["O", 0.9429, 0.8808, 0.8668], ["O", 0.2056, 0.1639, 0.6979], ["Y", 0.7644, 0.5253, 0.8016], ["O", 0.3408, 0.1768, 0.9652], ["Y", 0.148, 0.0951, 0.8608], ["Y", 0.9683, 0.3087, 0.6705], ["O", 0.9966, 0.5033, 0.9608], ["Y", 0.5001, 0.7229, 0.8042], ["Y", 0.306, 0.0054, 0.9356], ["Y", 0.5828, 0.5692, 0.7436], ["O", 0.8381, 0.0828, 0.6974], ["O", 0.8044, 0.1524, 0.6418], ["O", 0.3483, 0.37, 0.756], ["O", 0.1909, 0.4697, 0.6977], ["O", 0.3721, 0.3219, 0.8564], ["O", 0.6633, 0.8347, 0.6443], ["Y", 0.2782, 0.4867, 0.8665], ["O", 0.0311, 0.3739, 0.7651], ["O", 0.2821, 0.4967, 0.8143], ["O", 0.3295, 0.0282, 0.7688], ["O", 0.1509, 0.3268, 0.6419], ["Y", 0.0083, 0.6952, 0.8629], ["O", 0.4837, 0.0096, 0.6421], ["Y", 0.7717, 0.4814, 0.9301], ["O", 0.6794, 0.3189, 0.9638], ["O", 0.9873, 0.0713, 0.75], ["O", 0.7891, 0.3173, 0.8991]]}, "definitions": "The barrier for holes is the channel's valence edge less the insulator's, and that for electrons is the insulator's conduction edge less the channel's. By our own rule, the glass's valence edge passes over one filled level for every 20 anions, which in oxides usually puts it 0.2 to 0.7 eV under the highest, and with nitrogen can put it further. Its conduction edge passes over up to as many empty levels that are spread over fewer than ten atoms.", "notes_on_the_results": {"known_limit": "Against 12 measured cases on GaN and SiC, ten of this method's conduction edges were within about 0.8 eV, as often high as low. MgO's was about 3 eV too low, and that of an oxide of Al and Ti 1.5 eV too high. So a change in the barrier for electrons between insulators was no better than predicting none. "}, "run_times": ["r²SCAN and HSE06 on the channel's crystal (8 atoms): 8 s on 16 vCPUs (Intel Xeon).", "melt, quench and vibrations of the glass with PET-MAD, 6 runs (100 atoms): 794 to 1,457 s each on 4 vCPUs (AMD EPYC, Intel Xeon).", "r²SCAN relaxation of the glass in the DFT code, 6 runs (100 atoms): 71 to 793 s each on 16 vCPUs (AMD EPYC, Intel Xeon).", "levels of the glass in the DFT code, once with HSE06 and twice with dielectric-dependent PBE0, 6 runs (100 atoms): 268 to 374 s each on 16 vCPUs (AMD EPYC, Intel Xeon).", "melt and quench of the insulator on the channel with PET-MAD, 10 runs (270 atoms): 804 to 2,612 s each on 16 vCPUs (AMD EPYC, Intel Xeon).", "r²SCAN relaxation of the stack in the DFT code, 10 runs (366 atoms): 204 to 384 s each on 16 vCPUs (AMD EPYC, Intel Xeon)."]}